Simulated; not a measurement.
{"formula": "CuRh2Se4", "space_group": "Fd-3m", "property": "core-level shift in X-ray photoemission", "of": {"line": "Cu 2p", "reference": "copper, in space group 225"}, "method": {"name": "r²SCAN without spin–orbit coupling, with a core electron lifted to the Fermi level on one atom in a supercell of 56 atoms, and the valence electrons relaxed (ΔSCF). Our own script subtracts the reference crystal's result", "program": "VASP 6.6.1", "known_error": "In our tests on 43 lines of metals it missed the measured shifts by 0.3 eV on average, and Pd's and Pt's in intermetallics were about 0.6 too high."}, "notes": ["A positive shift is a higher binding energy than the reference's. The initial-state part is from the level's depth in the ground state, and the screening part is positive where the hole is screened less well than in the reference. Satellites, vibrations and surfaces are left out.", "The level's depth is from the crystal's own cell, and the screening part from two runs of the supercell with the same settings, with the hole and without. There the hole's atom is a species of its own, and the others may have softer PAW files.", "The reference was calculated at its measured structure."], "values": {"binding_energy_from_the_fermi_level_eV": 932.26, "binding_energy_shift_eV": -0.44, "initial_state_part_eV": -0.45, "screening_part_eV": 0.01, "counted_from": "the Fermi level", "reference_counted_from": "the Fermi level"}, "structure": {"origin_choice": 2, "cell": {"a": 10.303}, "sites": [["Cu", "8a", 0.125, 0.125, 0.125], ["Rh", "16d", 0.5, 0.5, 0.5], ["Se", "32e", 0.259, 0.259, 0.259]], "relaxed_in": "r²SCAN", "starting_structure": "a calculated one from the Materials Project"}, "ground_state": {"method": "r²SCAN", "program": "our DFT code", "energy_above_hull_meV_per_atom": 0, "magnetic_order": "none"}, "run_times": {"this_property": ["VASP, r²SCAN ground state with its core levels, 2 runs: 18 s (1 atom, 26×26×26 k-mesh) and 91 s (14 atoms, 7×7×7 k-mesh) on 16 vCPUs (AMD EPYC).", "VASP, r²SCAN ΔSCF core-level binding energy from a ground state and a core-hole run, 2 runs: 3.9 min (27 atoms, 4×4×4 k-mesh) and 5.5 min (56 atoms, 3×3×3 k-mesh) on 16 vCPUs (AMD EPYC).", "Together these used 3.0 vCPU-hours.", "Its runs, timed or not, include those on its reference."]}}